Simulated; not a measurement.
{"formula": "SmAsO4", "space_group": "I4_1/amd", "property": "band gap under pressure", "method": {"name": "r²SCAN, from cells of slightly less and more volume with the shape and atoms relaxed, at 0 K", "program": "our DFT code", "known_error": "In our tests of r²SCAN on nine mostly stiff crystals without moments, the gap's dE/d ln V was on average 1.0 eV from the measured one and its dE/dP 7 meV per GPa, though a soft crystal's error per GPa can be many times that; none of those tests used our PAW files with 4f in the core."}, "notes": ["With 4f held in the core, the band edges are those of the other electrons, and the real crystal may have a 4f level between them.", "The remaining notes are on the crystal's structure and ground state.", "Sm is calculated as trivalent, with its 4f electrons held in the core, so their moment and levels are left out. Its PAW file is pslibrary's, regenerated with an added f projector that was set by agreement with VASP.", "Sm's empty 4f level may really lie below the conduction band, and narrow the gap.", "The gap in r²SCAN is usually too narrow, unless a real 4f level lies inside it."], "values": {"gap_slope_with_pressure_meV_per_GPa": 43.2, "gap_slope_with_log_volume_eV": -5.73, "least_direct_gap_slope_with_log_volume_eV": -5.73, "hydrostatic_bulk_modulus_GPa": 132}, "structure": {"origin_choice": 2, "cell": {"a": 7.204, "c": 6.389}, "sites": [["Sm", "4a", 0, 0.75, 0.125], ["As", "4b", 0, 0.25, 0.375], ["O", "16h", 0, 0.0706, 0.2048]], "relaxed_in": "r²SCAN", "starting_structure": "a calculated one from the Materials Project"}, "ground_state": {"method": "r²SCAN", "program": "our DFT code", "energy_above_hull_meV_per_atom": 0, "band_gap_eV": 4.85, "magnetic_order_without_4f_moments": "none"}, "notes_on_the_results": {"notes": ["With 2% less and more volume (steps of 0.02 in ln V), and the shape and atoms relaxed, the pressure changes by +2.81 and −2.49 GPa, which is a bulk modulus of 132 GPa. Each 1% of volume changes a by 0.41% and c by 0.18%.", "The r²SCAN gap changes by +117 meV when squeezed and by −112 meV when stretched, so dE/d ln V is −5.73 eV and dE/dP is 43.2 meV per GPa.", "The gap stays direct, so the least direct gap has nearly the same slope."]}, "run_times": {"this_property": ["Our DFT code, r²SCAN relaxation in a fixed cell, 5 runs (12 atoms, 6×6×6 k-mesh): from 5 s (1 step) to 9 s (2 steps) on 16 vCPUs (AMD EPYC), summing to 37 s.", "Our DFT code, r²SCAN single point with band energies, 3 runs (12 atoms, 4×4×4 k-mesh, bands at 38 k-points): 10 s each on 4 vCPUs (AMD EPYC), summing to 30 s.", "Together these used 12 vCPU-minutes."]}}